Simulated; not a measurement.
{"material": "β-AlGaO₃/β-Ga₂O₃ on β-Ga₂O₃(001)", "family": "junctions of β-Ga₂O₃'s alloys", "design": {"substrate": "beta-Ga2O3", "face": "001", "first": "beta-AlGaO3", "second": "beta-Ga2O3"}, "junction": "β-AlGaO₃/β-Ga₂O₃ on β-Ga₂O₃(001)", "structure": "β-gallia", "substrate": "β-Ga₂O₃", "face": "(001)", "method": {"program": "dft", "version": "0.2.0 for most permittivities and relaxations of superlattices", "settings": "PAW at 520 eV. Each layer is relaxed in r²SCAN as a strained bulk crystal. Its band edges are those of a dielectric-dependent hybrid, which is PBE0 with its share of exact exchange set once to the inverse of the layer's electronic permittivity in r²SCAN. r²SCAN adds the shifts from a finer k-mesh and from spin–orbit coupling. The potentials at the atoms of an r²SCAN superlattice line up the two layers, whose middles are held while the interfaces relax, and the barriers are the mean of its two interfaces'."}, "check_against_measurements": {"summary": "The barrier for electrons was compared with 10 measured junctions of β-(Al,Ga)₂O₃ on β-Ga₂O₃ (Bhuiyan et al., 2020, 2021 and 2023; Wakabayashi et al., 2018), each a valence offset from photoemission plus measured gaps, with up to 52% Al, which was rounded to eighths. Its mean error was 0.07 eV in a value and 0.12 eV in a change between two junctions, but nine of the ten come from one laboratory and are uncertain by 0.15 to 0.2 eV, and four are on (100), which isn't offered here since its calculated value depends by up to 0.2 eV on where the alloy's cell is cut. The barrier for holes, on which the type of alignment rests, failed its check, and the face's effect, alloys with In or more Al, other substrates and the gaps are unchecked.", "properties": {"barrier for electrons": {"bar": "met", "least_change_taken_as_resolved": "0.2 eV"}}, "failed": {"barrier for holes": "an error in a change of 0.133 eV, against a bar of 0.06 and 0.125 for predicting no change"}}, "warnings": "An alloy is one small ordered cell, the interfaces are undoped, and the atoms don't vibrate. Whether a layer could be grown, or would relax its strain, separate or take another structure, is untested.", "definitions": "The barrier for electrons is the second layer's conduction edge less the first's, and that for holes is the first's valence edge less the second's. Of the four methods, the last is the result, and the only one that the check against measurements speaks of. The substrate only sets the lattice in the plane. Strain is positive under tension, against a lattice that in an alloy is interpolated linearly between calculated ones.", "barriers_from_the_first_layer_into_the_second_eV": {"r²SCAN": {"electrons": -0.783, "holes": 0.104}, "HSE06": {"electrons": -0.736, "holes": 0.081}, "dielectric-dependent hybrid": {"electrons": -0.864, "holes": -0.14}, "that hybrid with spin–orbit coupling": {"electrons": -0.863, "holes": -0.14}}, "calculated_alignment": "straddling (type I)", "layers": [{"material": "β-AlGaO₃", "is_an_ordered_model_of_an_alloy": true, "strains_along_the_cell_vectors_in_the_plane_percent": [1.85, 2.19], "principal_strains_in_the_plane_percent": [1.85, 2.19], "strain_along_the_growth_percent": -1.2, "mean_bonds_A": {"Al–O": 1.953, "Ga–O in tetrahedra": 1.854}, "electronic_permittivity_r2scan": 3.37, "share_of_exact_exchange": 0.297, "orbitals_of_the_edges_r2scan": {"valence": {"O 2p": 0.987, "Ga 3d": 0.01}, "conduction": {"O 2s": 0.306, "O 2p": 0.055, "Al 3s": 0.208, "Ga 4s": 0.427}}, "gap_eV": {"r²SCAN": 3.703, "HSE06": 4.825, "dielectric-dependent hybrid": 6.044, "that hybrid with spin–orbit coupling": 6.044}, "structure_before_relaxing_A": {"symbols": ["O", "O", "O", "O", "O", "O", "O", "O", "O", "O", "O", "O", "Al", "Al", "Al", "Al", "Ga", "Ga", "Ga", "Ga"], "cell": [[12.254, 0.0, 0.0], [0.0, 3.039, 0.0], [-1.359069, 0.0, 5.479847]], "positions": [[1.872412, 0.0, 0.602783], [7.999412, 1.5195, 0.602783], [5.728703, 0.0, 1.408321], [11.855703, 1.5195, 1.408321], [9.540145, 0.0, 2.394693], [3.413145, 1.5195, 2.394693], [1.354786, 0.0, 3.085154], [7.481786, 1.5195, 3.085154], [5.166228, 0.0, 4.071526], [-0.960772, 1.5195, 4.071526], [9.022519, 0.0, 4.877064], [2.895519, 1.5195, 4.877064], [7.660892, 0.0, 1.720672], [1.533892, 1.5195, 1.720672], [3.234039, 0.0, 3.759175], [9.361039, 1.5195, 3.759175], [10.872531, 0.0, 1.123369], [4.745531, 1.5195, 1.123369], [0.0224, 0.0, 4.356478], [6.1494, 1.5195, 4.356478]]}, "structure_after_relaxing_A": {"symbols": ["O", "O", "O", "O", "O", "O", "O", "O", "O", "O", "O", "O", "Al", "Al", "Al", "Al", "Ga", "Ga", "Ga", "Ga"], "cell": [[12.254, 0.0, 0.0], [0.0, 3.039, 0.0], [-1.439284, 0.0, 5.479322]], "positions": [[1.796307, -0.0, 0.633096], [7.923307, 1.5195, 0.633096], [5.776248, -0.0, 1.439448], [11.903248, 1.5195, 1.439448], [9.463234, 0.0, 2.381078], [3.336234, 1.5195, 2.381078], [1.351483, -0.0, 3.098244], [7.478483, 1.5195, 3.098244], [5.038468, -0.0, 4.039874], [-1.088532, 1.5195, 4.039874], [9.01841, 0.0, 4.846226], [2.89141, 1.5195, 4.846226], [7.634538, -0.0, 1.730602], [1.507538, 1.5195, 1.730602], [3.180178, 0.0, 3.74872], [9.307178, 1.5195, 3.74872], [10.885902, -0.0, 1.147825], [4.758902, 1.5195, 1.147825], [-0.071186, 0.0, 4.331497], [6.055814, 1.5195, 4.331497]]}}, {"material": "β-Ga₂O₃", "is_an_ordered_model_of_an_alloy": false, "strains_along_the_cell_vectors_in_the_plane_percent": [0.0, 0.0], "principal_strains_in_the_plane_percent": [0.0, 0.0], "strain_along_the_growth_percent": -0.01, "mean_bonds_A": {"Ga–O": 1.998, "Ga–O in tetrahedra": 1.844}, "electronic_permittivity_r2scan": 3.77, "share_of_exact_exchange": 0.265, "orbitals_of_the_edges_r2scan": {"valence": {"O 2p": 0.986, "Ga 4p": 0.005, "Ga 3d": 0.007}, "conduction": {"O 2s": 0.318, "O 2p": 0.009, "Ga 4s": 0.66, "Ga 4p": 0.012}}, "gap_eV": {"r²SCAN": 3.023, "HSE06": 4.17, "dielectric-dependent hybrid": 5.04, "that hybrid with spin–orbit coupling": 5.041}, "structure_before_relaxing_A": {"symbols": ["O", "O", "O", "O", "O", "O", "O", "O", "O", "O", "O", "O", "Ga", "Ga", "Ga", "Ga", "Ga", "Ga", "Ga", "Ga"], "cell": [[12.254, 0.0, 0.0], [0.0, 3.039, 0.0], [-1.386625, 0.0, 5.641077]], "positions": [[1.869381, 0.0, 0.620518], [7.996381, 1.5195, 0.620518], [5.721621, 0.0, 1.449757], [11.848621, 1.5195, 1.449757], [9.528103, 0.0, 2.465151], [3.401103, 1.5195, 2.465151], [1.339272, 0.0, 3.175926], [7.466272, 1.5195, 3.175926], [5.145753, 0.0, 4.19132], [-0.981247, 1.5195, 4.19132], [8.997993, 0.0, 5.020559], [2.870993, 1.5195, 5.020559], [7.65224, 0.0, 1.771298], [1.52524, 1.5195, 1.771298], [3.215135, 0.0, 3.869779], [9.342135, 1.5195, 3.869779], [10.866882, 0.0, 1.156421], [4.739882, 1.5195, 1.156421], [0.000493, 0.0, 4.484656], [6.127493, 1.5195, 4.484656]]}, "structure_after_relaxing_A": {"symbols": ["O", "O", "O", "O", "O", "O", "O", "O", "O", "O", "O", "O", "Ga", "Ga", "Ga", "Ga", "Ga", "Ga", "Ga", "Ga"], "cell": [[12.254, 0.0, 0.0], [0.0, 3.039, 0.0], [-1.386338, 0.0, 5.640738]], "positions": [[1.861229, -0.0, 0.615715], [7.988229, 1.5195, 0.615715], [5.726313, -0.0, 1.445238], [11.853313, 1.5195, 1.445238], [9.524832, -0.0, 2.462098], [3.397832, 1.5195, 2.462098], [1.34283, -0.0, 3.178639], [7.46983, 1.5195, 3.178639], [5.141349, -0.0, 4.1955], [-0.985651, 1.5195, 4.1955], [9.006433, -0.0, 5.025023], [2.879433, 1.5195, 5.025023], [7.636168, -0.0, 1.773907], [1.509168, 1.5195, 1.773907], [3.231494, -0.0, 3.866831], [9.358494, 1.5195, 3.866831], [10.86025, -0.0, 1.157464], [4.73325, 1.5195, 1.157464], [0.007411, -0.0, 4.483274], [6.134411, 1.5195, 4.483274]]}}], "superlattice": {"thicknesses_A": {"β-AlGaO₃": 13.7, "β-Ga₂O₃": 14.1}, "atoms_held": [1, 4, 7, 10, 13, 16, 19, 21, 23, 25, 26, 28, 31, 34, 37, 39, 41, 44, 46, 48, 51, 53, 54, 56, 58, 60, 63, 66, 69, 72, 75, 78, 80, 82, 85, 88, 91, 93, 95, 98], "structure_before_relaxing_A": {"symbols": ["O", "O", "O", "O", "O", "O", "O", "O", "O", "O", "O", "O", "O", "O", "O", "O", "O", "O", "O", "O", "O", "O", "O", "O", "O", "O", "O", "O", "O", "O", "Al", "Al", "Al", "Al", "Al", "Al", "Al", "Al", "Al", "Al", "Ga", "Ga", "Ga", "Ga", "Ga", "Ga", "Ga", "Ga", "Ga", "Ga", "O", "O", "O", "O", "O", "O", "O", "O", "O", "O", "O", "O", "O", "O", "O", "O", "O", "O", "O", "O", "O", "O", "O", "O", "O", "O", "O", "O", "O", "O", "Ga", "Ga", "Ga", "Ga", "Ga", "Ga", "Ga", "Ga", "Ga", "Ga", "Ga", "Ga", "Ga", "Ga", "Ga", "Ga", "Ga", "Ga", "Ga", "Ga"], "cell": [[12.254, 0.0, 0.0], [0.0, 3.039, 0.0], [5.189945, 0.0, 27.80015]], "positions": [[1.796307, 0.0, 0.633096], [12.611023, 0.0, 6.112418], [11.171739, 0.0, 11.59174], [7.923307, 1.5195, 0.633096], [6.484023, 1.5195, 6.112418], [5.044739, 1.5195, 11.59174], [5.776248, 0.0, 1.439448], [4.336964, 0.0, 6.91877], [2.89768, 0.0, 12.398092], [11.903248, 1.5195, 1.439448], [10.463964, 1.5195, 6.91877], [9.02468, 1.5195, 12.398092], [9.463234, 0.0, 2.381078], [8.02395, 0.0, 7.8604], [6.584666, 0.0, 13.339722], [3.336234, 1.5195, 2.381078], [1.89695, 1.5195, 7.8604], [12.711666, 1.5195, 13.339722], [1.351483, 0.0, 3.098244], [12.166199, 0.0, 8.577566], [7.478483, 1.5195, 3.098244], [6.039199, 1.5195, 8.577566], [5.038468, 0.0, 4.039874], [3.599184, 0.0, 9.519196], [11.165468, 1.5195, 4.039874], [9.726184, 1.5195, 9.519196], [9.01841, 0.0, 4.846226], [7.579126, 0.0, 10.325548], [2.89141, 1.5195, 4.846226], [13.706126, 1.5195, 10.325548], [7.634538, 0.0, 1.730602], [6.195254, 0.0, 7.209924], [4.75597, 0.0, 12.689246], [1.507538, 1.5195, 1.730602], [12.322254, 1.5195, 7.209924], [10.88297, 1.5195, 12.689246], [3.180178, 0.0, 3.74872], [1.740894, 0.0, 9.228042], [9.307178, 1.5195, 3.74872], [7.867894, 1.5195, 9.228042], [10.885902, 0.0, 1.147825], [9.446618, 0.0, 6.627147], [8.007334, 0.0, 12.106469], [4.758902, 1.5195, 1.147825], [3.319618, 1.5195, 6.627147], [14.134334, 1.5195, 12.106469], [12.182814, 0.0, 4.331497], [10.74353, 0.0, 9.810819], [6.055814, 1.5195, 4.331497], [4.61653, 1.5195, 9.810819], [9.82385, 0.0, 17.134389], [8.437512, 0.0, 22.775127], [3.69685, 1.5195, 17.134389], [14.564512, 1.5195, 22.775127], [13.688934, 0.0, 17.963912], [12.302596, 0.0, 23.60465], [7.561934, 1.5195, 17.963912], [6.175596, 1.5195, 23.60465], [5.233453, 0.0, 18.980772], [16.101115, 0.0, 24.62151], [11.360453, 1.5195, 18.980772], [9.974115, 1.5195, 24.62151], [10.691789, 0.0, 14.056575], [9.305451, 0.0, 19.697313], [7.919113, 0.0, 25.338051], [4.564789, 1.5195, 14.056575], [15.432451, 1.5195, 19.697313], [14.046113, 1.5195, 25.338051], [14.490308, 0.0, 15.073436], [13.10397, 0.0, 20.714174], [11.717632, 0.0, 26.354912], [8.363308, 1.5195, 15.073436], [6.97697, 1.5195, 20.714174], [5.590632, 1.5195, 26.354912], [6.101392, 0.0, 15.902959], [4.715054, 0.0, 21.543697], [15.582716, 0.0, 27.184435], [12.228392, 1.5195, 15.902959], [10.842054, 1.5195, 21.543697], [9.455716, 1.5195, 27.184435], [15.598789, 0.0, 18.292581], [14.212451, 0.0, 23.933319], [9.471789, 1.5195, 18.292581], [8.085451, 1.5195, 23.933319], [12.580453, 0.0, 14.744767], [11.194115, 0.0, 20.385505], [9.807777, 0.0, 26.026243], [6.453453, 1.5195, 14.744767], [5.067115, 1.5195, 20.385505], [15.934777, 1.5195, 26.026243], [6.568871, 0.0, 17.676138], [5.182533, 0.0, 23.316876], [12.695871, 1.5195, 17.676138], [11.309533, 1.5195, 23.316876], [9.35637, 0.0, 15.36121], [7.970032, 0.0, 21.001948], [6.583694, 0.0, 26.642686], [3.22937, 1.5195, 15.36121], [14.097032, 1.5195, 21.001948], [12.710694, 1.5195, 26.642686]]}, "structure_after_relaxing_A": {"symbols": ["O", "O", "O", "O", "O", "O", "O", "O", "O", "O", "O", "O", "O", "O", "O", "O", "O", "O", "O", "O", "O", "O", "O", "O", "O", "O", "O", "O", "O", "O", "Al", "Al", "Al", "Al", "Al", "Al", "Al", "Al", "Al", "Al", "Ga", "Ga", "Ga", "Ga", "Ga", "Ga", "Ga", "Ga", "Ga", "Ga", "O", "O", "O", "O", "O", "O", "O", "O", "O", "O", "O", "O", "O", "O", "O", "O", "O", "O", "O", "O", "O", "O", "O", "O", "O", "O", "O", "O", "O", "O", "Ga", "Ga", "Ga", "Ga", "Ga", "Ga", "Ga", "Ga", "Ga", "Ga", "Ga", "Ga", "Ga", "Ga", "Ga", "Ga", "Ga", "Ga", "Ga", "Ga"], "cell": [[12.254, 0.0, 0.0], [0.0, 3.039, 0.0], [5.189945, 0.0, 27.80015]], "positions": [[1.799517, 0.0, 0.633583], [12.611023, 0.0, 6.112418], [11.162088, -0.0, 11.594407], [7.926517, 1.5195, 0.633583], [6.484023, 1.5195, 6.112418], [5.035088, 1.5195, 11.594407], [5.776297, 0.0, 1.426126], [4.336964, 0.0, 6.91877], [2.887349, -0.0, 12.411], [11.903297, 1.5195, 1.426126], [10.463964, 1.5195, 6.91877], [9.014349, 1.5195, 12.411], [9.463212, -0.0, 2.384528], [8.02395, 0.0, 7.8604], [6.586104, 0.0, 13.325713], [3.336212, 1.5195, 2.384528], [1.89695, 1.5195, 7.8604], [12.713104, 1.5195, 13.325713], [1.349901, -0.0, 3.096207], [12.166199, 0.0, 8.577566], [7.476901, 1.5195, 3.096207], [6.039199, 1.5195, 8.577566], [5.039337, 0.0, 4.034967], [3.599184, 0.0, 9.519196], [11.166337, 1.5195, 4.034967], [9.726184, 1.5195, 9.519196], [9.01841, 0.0, 4.846226], [7.579854, 0.0, 10.323734], [2.89141, 1.5195, 4.846226], [13.706854, 1.5195, 10.323734], [7.636286, 0.0, 1.726139], [6.195254, 0.0, 7.209924], [4.744543, -0.0, 12.694233], [1.509286, 1.5195, 1.726139], [12.322254, 1.5195, 7.209924], [10.871543, 1.5195, 12.694233], [3.179213, -0.0, 3.749003], [1.740894, 0.0, 9.228042], [9.306213, 1.5195, 3.749003], [7.867894, 1.5195, 9.228042], [10.883521, -0.0, 1.152036], [9.446618, 0.0, 6.627147], [8.011094, 0.0, 12.103396], [4.756521, 1.5195, 1.152036], [3.319618, 1.5195, 6.627147], [14.138094, 1.5195, 12.103396], [12.182814, 0.0, 4.331497], [10.743867, 0.0, 9.811731], [6.055814, 1.5195, 4.331497], [4.616867, 1.5195, 9.811731], [9.82637, 0.0, 17.1337], [8.437512, 0.0, 22.775127], [3.69937, 1.5195, 17.1337], [14.564512, 1.5195, 22.775127], [13.688934, 0.0, 17.963912], [12.3039, 0.0, 23.598376], [7.561934, 1.5195, 17.963912], [6.1769, 1.5195, 23.598376], [5.233453, 0.0, 18.980772], [16.100278, -0.0, 24.619276], [11.360453, 1.5195, 18.980772], [9.973278, 1.5195, 24.619276], [10.694862, 0.0, 14.045017], [9.305451, 0.0, 19.697313], [7.921044, 0.0, 25.34273], [4.567862, 1.5195, 14.045017], [15.432451, 1.5195, 19.697313], [14.048044, 1.5195, 25.34273], [14.484317, -0.0, 15.088056], [13.10397, 0.0, 20.714174], [11.720526, 0.0, 26.337626], [8.357317, 1.5195, 15.088056], [6.97697, 1.5195, 20.714174], [5.593526, 1.5195, 26.337626], [6.096388, -0.0, 15.904712], [4.715054, 0.0, 21.543697], [15.589155, 0.0, 27.184769], [12.223388, 1.5195, 15.904712], [10.842054, 1.5195, 21.543697], [9.462155, 1.5195, 27.184769], [15.598789, 0.0, 18.292581], [14.211708, -0.0, 23.934437], [9.471789, 1.5195, 18.292581], [8.084708, 1.5195, 23.934437], [12.574625, -0.0, 14.749294], [11.194115, 0.0, 20.385505], [9.811443, 0.0, 26.022198], [6.447625, 1.5195, 14.749294], [5.067115, 1.5195, 20.385505], [15.938443, 1.5195, 26.022198], [6.569081, 0.0, 17.677214], [5.182533, 0.0, 23.316876], [12.696081, 1.5195, 17.677214], [11.309533, 1.5195, 23.316876], [9.363823, 0.0, 15.358555], [7.970032, 0.0, 21.001948], [6.582658, -0.0, 26.64717], [3.236823, 1.5195, 15.358555], [14.097032, 1.5195, 21.001948], [12.709658, 1.5195, 26.64717]]}}, "run_times": ["r²SCAN relaxation of a strained layer in the DFT code, 2 runs (20 atoms): 17 to 25 s each on 16 vCPUs (AMD EPYC).", "r²SCAN bands and permittivity of a strained layer in the DFT code, 2 runs (20 atoms): 202 to 334 s each on 16 vCPUs (AMD EPYC).", "r²SCAN, HSE06, dielectric-dependent hybrid and spin–orbit levels of a strained layer in the DFT code, 2 runs (20 atoms): 48 to 135 s each on 16 vCPUs (AMD EPYC, Intel Xeon).", "r²SCAN relaxation of the superlattice (100 atoms): 96 s on 16 vCPUs (Intel Xeon)."]}